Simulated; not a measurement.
{"formula": "Ba2IrAl2", "space_group": "R-3m", "property": "Bader charges", "method": {"name": "r²SCAN, with Bader's analysis of the density", "program": "our DFT code", "known_error": "In our tests on over 100 crystals, our DFT code's and VASP's mean charges of an element differed by 0.01 e in the median, and by about 0.3 e at most, in perchlorates, where our DFT code's match a calculation with all the electrons."}, "notes": ["A Bader charge is not an oxidation state: in a salt it's usually smaller, and in an alloy it also counts how the atoms share the space.", "Our own script averages the atoms' charges, and gives any maximum of the density on a bond between two like atoms of a non-metal or metalloid to those atoms.", "Electrons between the atoms, as in an electride, count as an atom's unless the density has a maximum there.", "The values leave out spin–orbit coupling.", "The remaining notes are on the crystal's structure and ground state.", "r²SCAN can give a metal moments that are too large, or that the real one lacks, and can choose the wrong order."], "values": {"mean_charges_e": {"Ba": 0.75, "Ir": -4.16, "Al": 1.33}, "mean_basin_volumes_Å3": {"Ba": 44.0, "Ir": 43.2, "Al": 14.4}}, "structure": {"cell": {"a": 4.319, "c": 29.687}, "sites": [["Ba", "6c", 0, 0, 0.4326], ["Ir", "3a", 0, 0, 0], ["Al", "6c", 0, 0, 0.3167]], "relaxed_in": "r²SCAN", "starting_structure": "a calculated one from the Alexandria database"}, "ground_state": {"method": "r²SCAN", "program": "our DFT code", "energy_above_hull_meV_per_atom": 26, "magnetic_order": "antiferromagnetic"}, "run_times": {"this_property": ["Our DFT code, r²SCAN single point with Bader charges, 2 runs (10 atoms, 361 k-points, spin-polarised): 68 s to 2.1 min each on 16 vCPUs (AMD EPYC)."]}}